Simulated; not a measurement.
{"formula": "Sc6CO5", "space_group": "C2/m", "property": "electric field gradients and quadrupole couplings", "method": {"name": "r²SCAN", "program": "dft", "known_error": "In our tests on 74 crystals, 83 quadrupole couplings of various elements lay typically 10% from the measured ones, and within 25% four times in five, though small ones can be far off."}, "notes": ["The gradients are for atoms at rest. Vzz is the tensor's principal value of largest size. A coupling is the size of eQVzz/h, for the isotope's tabulated quadrupole moment Q (Stone, IAEA, INDC(NDS)-0833, 2021). A site's number counts its element's sites in the structure's order."], "caution": "Some of these results are doubtful; see the notes after them.", "values": {"sites": {"Sc1": {"Vzz_1e21_V_per_m2": -4.17, "asymmetry": 0.02, "Vzz_axis": "along its bonds to C and O", "isotope": "45Sc", "quadrupole_coupling_size_MHz": 22.2, "highest_NQR_line_MHz": 4.75}, "Sc2": {"Vzz_1e21_V_per_m2": -4.03, "asymmetry": 0.03, "Vzz_axis": "along its bonds to C and O", "isotope": "45Sc", "quadrupole_coupling_size_MHz": 21.4, "highest_NQR_line_MHz": 4.59}, "C": {"Vzz_1e21_V_per_m2": 0.02}, "O1": {"Vzz_1e21_V_per_m2": -0.97, "asymmetry": 0.24, "isotope": "17O", "quadrupole_coupling_size_MHz": 0.603, "highest_NQR_line_MHz": 0.179}, "O2": {"Vzz_1e21_V_per_m2": 0.75, "asymmetry": 0.08, "isotope": "17O", "quadrupole_coupling_size_MHz": 0.461, "highest_NQR_line_MHz": 0.138}, "O3": {"Vzz_1e21_V_per_m2": -0.68, "asymmetry": 0.34, "isotope": "17O", "quadrupole_coupling_size_MHz": 0.418, "highest_NQR_line_MHz": 0.123}}}, "structure": {"cell": {"a": 5.485, "b": 9.511, "c": 5.499, "beta": 109.37}, "sites": [["Sc", "4i", 0.245, 0, 0.7565], ["Sc", "8j", 0.2441, 0.1628, 0.2439], ["C", "2a", 0, 0, 0], ["O", "2d", 0, 0.5, 0.5], ["O", "4g", 0, 0.3331, 0], ["O", "4h", 0, 0.1672, 0.5]], "relaxed_in": "r²SCAN", "starting_structure": "a calculated one from the Alexandria database"}, "ground_state": {"method": "r²SCAN", "program": "dft", "energy_above_hull_meV_per_atom": 14, "magnetic_order": "none"}, "notes_on_the_results": {"notes": ["At C, O1, O2 and O3, a coarser mesh of k-points may change the gradient by up to a quarter, or by 0.04 × 10²¹ V/m² where it is small.", "At C the asymmetry comes out as 0.64. Only Vzz is given as a value, and it shows only that the gradient is near zero, since in a metal so small a one may be mostly the k-mesh's noise."]}, "run_times": {"this_property": ["r²SCAN single point with electric field gradients, 2 runs (12 atoms): 10 s (9×9×9 k-mesh) and 17 s (1,470 k-points) on 16 vCPUs (AMD EPYC)."]}}